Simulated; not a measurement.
{"formula": "Sc4PdPt2Zn", "space_group": "R-3m", "property": "phonon-limited electrical resistivity", "method": {"name": "Harmonic phonons and their coupling to the electrons by linear response in PBEsol, with spin–orbit coupling, and then the Boltzmann equation, whose result our own script scales to the converged plasma energy", "program": "dft", "known_error": "In our tests on 16 heavy metals it gave 0.6 to 1.3 times the measured resistivities, and typically 0.85 times."}, "notes": ["Pd and Pt are ordered here on sites with like surroundings, over which a real sample may mix them at random. The resistivity is the ordered model's. Scattering by disorder is left out, and can far outweigh the phonons', so the disordered alloy's may be many times higher.", "The mesh of phonons stands for a supercell 13 Å wide. The electrons' smearing of 0.4 eV, with which the phonons were calculated, can hide a weak charge-density wave. For the sums over the Fermi surface, the phonons and their coupling were interpolated onto a much denser mesh.", "The resistivity that is given without an axis is the inverse of the conductivity's mean over directions, the mean free path is a mean too, and the plasma energy a root mean square.", "In our tests on 19 superconductors, which were without spin–orbit coupling, λ in PBEsol missed the value inferred from experiment by a factor of 1.4 on average.", "It's in PBEsol since we don't run r²SCAN's linear response with spin–orbit coupling."], "caution": "Some of these results are doubtful; see the notes after them.", "values": {"resistivity_300K_microohm_cm": 41, "resistivity_by_axis_300K_microohm_cm": {"a": 39, "c": 47}, "resistivity_rise_300K_percent_per_K": 0.35, "resistivity_77K_microohm_cm": 8.9, "resistivity_of_8nm_wire_along_best_of_three_axes_300K_microohm_cm": 55, "current_weighted_mean_free_path_300K_nm": 3.7, "drude_lifetime_300K_fs": 7.6, "electronic_thermal_conductivity_by_wiedemann_franz_300K_W_per_m_K": 18, "plasma_energy_eV": 3.9, "plasma_energy_by_axis_eV": {"a": 4.1, "c": 3.7}, "root_mean_square_fermi_speed_1e6_m_per_s": 0.42, "states_of_both_spins_at_fermi_level_per_eV_per_atom": 0.59, "electron_phonon_coupling_lambda": 0.54, "transport_electron_phonon_coupling": 0.56, "phonon_energy_below_which_half_of_the_transport_coupling_lies_meV": 6.6, "phonon_energy_below_which_half_of_the_resistivity_at_77K_lies_meV": 6.2}, "structure": {"cell": {"a": 4.657, "c": 22.803}, "sites": [["Sc", "6c", 0, 0, 0.124], ["Sc", "6c", 0, 0, 0.374], ["Pd", "3a", 0, 0, 0], ["Pt", "6c", 0, 0, 0.2486], ["Zn", "3b", 0, 0, 0.5]], "relaxed_in": "r²SCAN", "starting_structure": "a calculated one from the Alexandria database"}, "ground_state": {"method": "r²SCAN", "program": "dft", "energy_above_hull_meV_per_atom": 3, "magnetic_order": "none"}, "notes_on_the_results": {"notes": ["A separate calculation in r²SCAN, without spin–orbit coupling, gave 27 μΩ cm at 300 K, so either value may be well off.", "The values aren't for the structure given, but for the one to which it relaxes again in PBEsol without spin–orbit coupling, where its volume is 2.3% smaller.", "In μΩ cm, the resistivity is 1207 times the transport coupling, λ_tr, over the square of the plasma energy in eV, times 0.98 for how fully 300 K excites the phonons, and times 0.98 for the rest: the current favours the states that scatter least, and the bands change within kT of the Fermi level. The rise with temperature and the value at 77 K are by Ziman's formula, which at 77 K lay 10 to 80% above the full Boltzmann equation in our tests.", "The wire is a square one along a, the best of three directions at right angles, whose walls scatter every electron diffusely. Wires in other directions may differ: in our two tests on cubic metals, they gave up to 7% more in NiAl, and about twice as much in ReO₃.", "The mean free path isn't scaled to the converged plasma energy, and its convergence with the mesh for the Fermi surface wasn't checked. With an eighth of the points on the mesh for the Fermi surface, the resistivity comes out 3% lower, and changes by up to 4% along single directions, and the wire's differs by 2%. The full mesh's density of states is within 3% of the converged one. The phonons' own mesh wasn't refined. At q = (0, 0, 1.5) and q = (0.5, 0, 0.5) in the reciprocal axes of the cell that is given, where a distortion would double the primitive cell, the phonons are merely interpolated, so an instability there could be missed."]}, "run_times": {"this_property": ["PBEsol single point, 2 runs (8 atoms): 7 s (64 k-points) and 22 s (784 k-points) on 4 vCPUs (Intel Xeon).", "PBEsol relaxation (8 atoms, 256 k-points, 5 steps): 19 s on 4 vCPUs (Intel Xeon).", "PBEsol+SOC DFPT electron–phonon coupling with its ground state, Boltzmann resistivity and Eliashberg equations (8 atoms, 432 k-points, 16-point q-mesh, 8,192-point fine k- and q-mesh): 74 min on 60 vCPUs (Intel Xeon).", "Together these used 74 vCPU-hours."]}}